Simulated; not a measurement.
{"formula": "Zn2TeO5", "space_group": "C2/c", "property": "Raman spectrum", "method": {"name": "harmonic modes at Γ, from force constants, Born charges and Raman tensors by perturbation theory in r²SCAN, with Placzek's formula for a powder's areas at 532 nm and 300 K, off resonance", "program": "The DFT code, with our own scripts for the modes, their symmetries and their areas", "known_error": "In our tests on 40 insulators, half of 110 measured Raman lines were met within 1.4%, and nine in ten within 7%; the line of largest area was the one that is measured strongest in 8 of 10 crystals (whose spectra we took from memory), and no efficiency was set against a measured one."}, "notes": ["Strongest means of largest area. Widths aren't calculated, and a narrow line may stand taller.", "Only a few kinds of bond are examined in naming a mode's motion, so it may also stretch others.", "The values leave out spin–orbit coupling.", "The remaining notes are on the crystal's structure and ground state.", "The gap of an oxide of Zn, Cd, In or tetravalent Sn in r²SCAN is often half the real one."], "caution": "Some of these results are doubtful; see the notes after them.", "structure": {"cell": {"a": 10.284, "b": 5.198, "c": 7.172, "beta": 111.28}, "sites": [["Zn", "8f", 0.1408, 0.4835, 0.2378], ["Te", "4a", 0, 0, 0], ["O", "4e", 0, 0.8287, 0.25], ["O", "8f", 0.0823, 0.3157, 0.4611], ["O", "8f", 0.178, 0.1466, 0.1374]], "relaxed_in": "r²SCAN", "starting_structure": "a calculated one from the Alexandria database"}, "values": {"lines_allowed_by_symmetry": 21, "strongest_line_cm-1": 728, "strongest_line_percent_of_area": 63, "strongest_line_efficiency_1e-9_per_cm_per_sr": 820, "total_efficiency_1e-9_per_cm_per_sr": 1300, "lines": [{"frequency_cm-1": 89, "symmetry": "Ag", "area_percent_of_strongest": 3, "kinetic_energy_and_motion": "Zn 91%"}, {"frequency_cm-1": 105, "symmetry": "Bg", "area_percent_of_strongest": 1, "kinetic_energy_and_motion": "Zn 94%"}, {"frequency_cm-1": 138, "symmetry": "Ag", "area_percent_of_strongest": 4, "kinetic_energy_and_motion": "Zn 87%"}, {"frequency_cm-1": 139, "symmetry": "Bg", "area_percent_of_strongest": "<1", "kinetic_energy_and_motion": "O 84%, Zn 16%"}, {"frequency_cm-1": 183, "symmetry": "Bg", "area_percent_of_strongest": "<1", "kinetic_energy_and_motion": "Zn 97%"}, {"frequency_cm-1": 187, "symmetry": "Ag", "area_percent_of_strongest": 1, "kinetic_energy_and_motion": "Zn 86%"}, {"frequency_cm-1": 239, "symmetry": "Bg", "area_percent_of_strongest": 1, "kinetic_energy_and_motion": "Zn 76%, O 24%"}, {"frequency_cm-1": 286, "symmetry": "Ag", "area_percent_of_strongest": 1, "kinetic_energy_and_motion": "O 91%"}, {"frequency_cm-1": 286, "symmetry": "Bg", "area_percent_of_strongest": 2, "kinetic_energy_and_motion": "O 95%"}, {"frequency_cm-1": 318, "symmetry": "Ag", "area_percent_of_strongest": "<1", "kinetic_energy_and_motion": "O 81%, Zn 19%"}, {"frequency_cm-1": 343, "symmetry": "Bg", "area_percent_of_strongest": 4, "kinetic_energy_and_motion": "O 94%; stretches Zn–O"}, {"frequency_cm-1": 357, "symmetry": "Ag", "area_percent_of_strongest": 9, "kinetic_energy_and_motion": "O 99%; stretches Zn–O"}, {"frequency_cm-1": 430, "symmetry": "Bg", "area_percent_of_strongest": "<1", "kinetic_energy_and_motion": "O 98%; stretches Zn–O"}, {"frequency_cm-1": 503, "symmetry": "Ag", "area_percent_of_strongest": 6, "kinetic_energy_and_motion": "O 99%; stretches Zn–O"}, {"frequency_cm-1": 524, "symmetry": "Ag", "area_percent_of_strongest": 1, "kinetic_energy_and_motion": "O 95%; stretches Zn–O"}, {"frequency_cm-1": 568, "symmetry": "Bg", "area_percent_of_strongest": "<1", "kinetic_energy_and_motion": "O 98%; stretches Zn–O"}, {"frequency_cm-1": 606, "symmetry": "Bg", "area_percent_of_strongest": "<1", "kinetic_energy_and_motion": "O 99%; stretches Te–O"}, {"frequency_cm-1": 620, "symmetry": "Ag", "area_percent_of_strongest": 20, "kinetic_energy_and_motion": "O 99%; stretches Te–O and Zn–O"}, {"frequency_cm-1": 630, "symmetry": "Bg", "area_percent_of_strongest": "<1", "kinetic_energy_and_motion": "O 100%; stretches Te–O"}, {"frequency_cm-1": 728, "symmetry": "Ag", "area_percent_of_strongest": 100, "kinetic_energy_and_motion": "O 100%; stretches Te–O and Zn–O"}, {"frequency_cm-1": 743, "symmetry": "Bg", "area_percent_of_strongest": "<1", "kinetic_energy_and_motion": "O 99%; stretches Te–O"}], "optical_modes_by_where_symmetry_allows_them": {"Raman": "10Ag + 11Bg", "infrared": "12Au + 12Bu"}, "mean_electronic_permittivity": 4.16}, "ground_state": {"method": "r²SCAN", "program": "dft", "energy_above_hull_meV_per_atom": 20, "magnetic_order": "none"}, "notes_on_the_results": {"notes": ["In the vibration at 728 cm⁻¹, with the largest move of an atom taken as 0.1 Å, the first-order changes of length include 0.00 to +0.10 Å for Te–O (1.90 to 2.00 Å long, and changing most at 1.90) and −0.08 to 0.00 Å for Zn–O (1.94 to 2.33 Å long, and changing most at 1.94).", "For the three strongest lines, the sites with at least 15% of the kinetic energy are: O3 (80%) and O2 (19%) in the Ag line at 728 cm⁻¹; O2 (77%) and O3 (22%) in the Ag line at 620 cm⁻¹; O1 (50%) and O2 (44%) in the Ag line at 357 cm⁻¹. An element's sites are numbered in the structure's order.", "With a least direct gap of only 2.01 eV in r²SCAN, the Raman strengths are rough, and in our test a gap of 1.2 eV gave ZnO the wrong strongest line. They grow fast as a gap narrows, so any error in the gap shows in them, and a laser of 2.33 eV that is near the real gap, or above it, gives other strengths, by resonance.", "A separate calculation of its harmonic spectrum, by frozen waves, found no imaginary mode at its own wavevectors."]}, "run_times": {"this_property": ["r²SCAN DFPT Γ-point phonons, permittivity and Born charges with their ground state (16 atoms, 100 k-points, further k-points of its own for the field's response): 2.5 min on 4 vCPUs (AMD EPYC 9R45).", "r²SCAN DFPT Raman tensors and χ⁽²⁾ with their ground state (16 atoms, 100 k-points, 245-point k-mesh for the density and further k-points of its own for the field's response): 4.6 min on 16 vCPUs (Intel Xeon).", "Together these used 84 vCPU-minutes."]}}